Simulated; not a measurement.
{"formula": "PaTiI6", "space_group": "P-31m", "property": "band gap", "method": {"name": "HSE06, without phonons or spin–orbit coupling", "program": "dft", "known_error": "We have no test on such magnets, and in our tests on four magnetic dioxides of actinides HSE06 missed the measured gap by 0.3 eV on average."}, "notes": ["Whether the gap is direct is judged in the zone of the magnetic cell, which is twice as large as the crystal's primitive cell and folds its bands.", "HSE06 can hold up moments and open a false gap in a compound that is really a metal, as many with one d electron or a mixed valence are.", "Spin–orbit coupling, which is left out, splits a partly filled f shell, and may change this gap markedly.", "The remaining notes are on the crystal's structure and ground state.", "Few compounds of Pa have been made, so a missing competing phase is likelier than usual.", "A partly filled 5f shell has several states in r²SCAN, and a calculation can end in one that is up to 0.1 eV per atom above the lowest, with another gap and another ranking of the magnetic orders.", "r²SCAN puts the filled 5f levels of protactinium too high and the empty ones too low, so the real gap may be much wider than r²SCAN's, as it was by 1.5 to 2 eV in our tests of three dioxides.", "r²SCAN+U+rVV10 can choose the wrong magnetic order, or give one to a crystal that really has none."], "caution": "The crystal's structure or ground state is in some doubt; see the notes after the results.", "values": {"band_gap_eV": 1.99, "gap_type": "indirect", "least_direct_gap_eV": 2.12, "band_gap_with_spin_orbit_eV": null, "sizes_of_the_largest_moments_within_atomic_spheres_μB": {"Ti": 1.57, "Pa": 1.07}}, "structure": {"cell": {"a": 7.318, "c": 7.136}, "sites": [["Pa", "1a", 0, 0, 0], ["Ti", "1b", 0, 0, 0.5], ["I", "6k", 0.3265, 0, 0.2619]], "relaxed_in": "r²SCAN+U+rVV10 (U = 1.4 eV on Ti)", "starting_structure": "a calculated one from the Alexandria database"}, "ground_state": {"method": "r²SCAN+U+rVV10", "program": "dft", "energy_above_hull_meV_per_atom": 0, "band_gap_eV": 0.96, "band_gap_with_spin_orbit_eV": 0.86, "magnetic_order": "antiferromagnetic"}, "notes_on_the_results": {"notes": ["HSE06 with spin–orbit coupling isn't set up here for magnets. The change that the coupling makes in r²SCAN+U+rVV10 would leave a gap of 1.88 eV, but what it does to this partly filled shell there needn't hold in HSE06.", "The remaining notes are on the crystal's structure and ground state.", "The crystal's relaxation began in space group C2/m with 8 atoms in the primitive cell, and ended within 0.03 Å of the higher symmetry of space group P-31m.", "The ground state's moments on protactinium are the spins alone, without the orbital moments that spin–orbit coupling brings. The real moments on protactinium, and their order, may be quite different, or they may vanish."]}, "run_times": {"this_property": ["HSE06 single point with band energies, 2 runs (16 atoms, 12 k-points, bands at 8 k-points, spin-polarised): 15 to 20 min each on 32 vCPUs (Intel Xeon).", "PBEsol+U single point, 2 runs (16 atoms, 4 k-points, spin-polarised): 25 s to 6.0 min each on 4 vCPUs (Intel Xeon).", "PBEsol+U search for the lowest filling of the orbitals (16 atoms, 4 k-points, spin-polarised, light settings): 4.7 min on 4 vCPUs (Intel Xeon).", "Together these used 19 vCPU-hours."]}}